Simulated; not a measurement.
{"material": "amorphous Zr₀.₉Ti₀.₁O₂ on Si", "family": "amorphous insulators on silicon, germanium and other cubic channels", "design": {"channel": "Si", "host": "Zr", "guest": "Ti", "share": 0.1, "nitrogen": 0}, "what": "one periodic stack of amorphous Zr₀.₉Ti₀.₁O₂ and Si(001), with two interfaces", "formula": "Ti4Zr33O90Si88", "method": "A stack is periodic, with two abrupt interfaces on Si(001), and has no native oxide, interlayer, hydrogen or fixed charge. The insulator has just enough extra anions to take the electrons of the faces' cut bonds. The insulator was melted and quenched between the faces by the learned potential PET-MAD, with every mass set to 25 u, under restraints that keep the channel whole, its back bonds free of anions, the anions apart and the film unpolarised. Then r²SCAN relaxed it for up to about eight steps at one k-point, with the channel's inner planes held, and lined up the two sides by the potentials at their atoms. The insulator's edges are medians over 6 cells of the glass alone, which PET-MAD quenched and r²SCAN relaxed. They are from PBE0 with 1/ε∞ of exact exchange, in one snapshot of PET-MAD's zero-point and 300 K vibrations. The channel's edges are HSE06's at r²SCAN's lattice, with the valence edge raised as spin–orbit coupling raises r²SCAN's. The code is our DFT code, but for the channel's lattice and spin–orbit shift and the glass's ε∞, which are VASP's.", "check_against_measurements": {"summary": "This method failed its check, against internal photoemission from one group on 12 channels and photoemission from seven groups on silicon. Between channels, a change in the insulator's conduction edge over the channel's valence edge was 0.68 eV off (root mean square), where 0.5 was allowed and predicting no change gives 0.70. A change of insulator was 0.69 eV off for electrons, against 0.64, and 0.87 for holes, against 0.92. Without silica, both were about twice as far off as predicting no change. Against internal photoemission, the conduction edges of insulators other than silica lay 0.5 eV too low on silicon, on average, and 0.5 eV too high on germanium. Barriers for holes were 0.7 eV too high on average, and Al₂O₃'s and HfO₂'s on silicon 0.9 to 2.3 eV too high. Nine of the alloy channels weren't compared, SiGe among them. The channel's gap, which the barrier for electrons subtracts, is unchecked, as are the density, the permittivity and the bonds.", "properties": {}}, "caveats": ["The potential feels no long-range field, and it sets where the ions near the interface end up, and so the interface's dipole. Melting eight pairs again in r²SCAN moved their mean barriers by up to 0.7 eV, and the standard errors leave that out.", "A stack has a gap if r²SCAN gives it over 0.3 eV at its one k-point. The others are averaged in, and the mean is unsound if they are the majority.", "By our own rule, a cell is partly crystallised if its cations' strongest Bragg peak is over half a perfect crystal's. Glassy ones have 0.15 to 0.4 of it, and some lie between.", "The hybrid's gaps of these glasses can miss those of real films by about 2 eV either way. Silica's is 9.9 eV against a measured 8.9 (Afanas'ev and Stesmans, 2000)."], "why_null": "On silicon, melts by this potential put the conduction edges of Al₂O₃, AlN and ZrO₂ 0.9 to 1.7 eV below those from internal photoemission, so such melts' barriers are left null where the cations are mostly Al or mostly Zr.", "against_photoemission": "This very pair wasn't compared. In the check's ZrO₂ on Si, the insulator's conduction edge over the channel's valence edge is 0.57 eV below the median of 3 series of measurements (whose values span 1.0 eV), and the barrier for holes is 0.30 eV above the median of 3 series of measurements (whose values span 0.6 eV). This design may miss by another amount.", "this_stack": {"electron_barrier_ev": null, "hole_barrier_ev": null, "r2scan_gap_at_one_k_point_ev": 1.084}, "mean_of_all_stacks": {"electron_barrier_ev": null, "hole_barrier_ev": null, "percent_with_a_gap": 100.0}, "partly_crystallised": false, "strongest_bragg_peak_of_the_cations": 0.364, "mean_atom_of_the_channel_faces": {"bonds_to_insulator_anions": 2.0, "bonds_to_insulator_cations": 0.0, "bonds_along_the_face": 0.0, "share_with_under_four_bonds": 0.0}, "largest_force_left_ev_angstrom": 0.076, "quench_ps": 13.8, "structure_from_learned_potential": {"lattice_angstrom": [[10.88, 0.0, 0.0], [0.0, 10.88, 0.0], [0.0, 0.0, 30.082]], "sites_fractional": [["Si", 0.0139, 0.0265, 0.4536], ["Si", 0.2223, 0.2342, 0.4549], ["Si", 0.9765, 0.477, 0.4487], ["Si", 0.2771, 0.7746, 0.46], ["Si", 0.4919, 0.98, 0.4549], ["Si", 0.7628, 0.2784, 0.4533], ["Si", 0.5103, 0.5216, 0.4536], ["Si", 0.7222, 0.7243, 0.4529], ["Si", 0.1216, 0.3711, 0.4059], ["Si", 0.3779, 0.1292, 0.4124], ["Si", 0.1241, 0.874, 0.4132], ["Si", 0.3697, 0.6299, 0.4093], ["Si", 0.6204, 0.3806, 0.4079], ["Si", 0.8723, 0.1319, 0.408], ["Si", 0.6253, 0.8724, 0.4067], ["Si", 0.8709, 0.6252, 0.4077], ["Si", 0.9977, 0.2488, 0.3605], ["Si", 0.2509, 1.0, 0.3652], ["Si", 0.0014, 0.7517, 0.3644], ["Si", 0.2493, 0.5009, 0.3632], ["Si", 0.4991, 0.2497, 0.3636], ["Si", 0.7508, 0.0011, 0.363], ["Si", 0.4972, 0.7492, 0.3618], ["Si", 0.7481, 0.5006, 0.3616], ["Si", 0.125, 0.125, 0.3165], ["Si", 0.375, 0.375, 0.3165], ["Si", 0.125, 0.625, 0.3165], ["Si", 0.375, 0.875, 0.3165], ["Si", 0.625, 0.125, 0.3165], ["Si", 0.875, 0.375, 0.3165], ["Si", 0.625, 0.625, 0.3165], ["Si", 0.875, 0.875, 0.3165], ["Si", 0.0, 0.0, 0.2712], ["Si", 0.25, 0.25, 0.2712], ["Si", 0.0, 0.5, 0.2712], ["Si", 0.25, 0.75, 0.2712], ["Si", 0.5, 0.0, 0.2712], ["Si", 0.75, 0.25, 0.2712], ["Si", 0.5, 0.5, 0.2712], ["Si", 0.75, 0.75, 0.2712], ["Si", 0.125, 0.375, 0.226], ["Si", 0.375, 0.125, 0.226], ["Si", 0.125, 0.875, 0.226], ["Si", 0.375, 0.625, 0.226], ["Si", 0.625, 0.375, 0.226], ["Si", 0.875, 0.125, 0.226], ["Si", 0.625, 0.875, 0.226], ["Si", 0.875, 0.625, 0.226], ["Si", 0.0, 0.25, 0.1808], ["Si", 0.25, 0.0, 0.1808], ["Si", 0.0, 0.75, 0.1808], ["Si", 0.25, 0.5, 0.1808], ["Si", 0.5, 0.25, 0.1808], ["Si", 0.75, 0.0, 0.1808], ["Si", 0.5, 0.75, 0.1808], ["Si", 0.75, 0.5, 0.1808], ["Si", 0.125, 0.125, 0.1356], ["Si", 0.375, 0.375, 0.1356], ["Si", 0.125, 0.625, 0.1356], ["Si", 0.375, 0.875, 0.1356], ["Si", 0.625, 0.125, 0.1356], ["Si", 0.875, 0.375, 0.1356], ["Si", 0.625, 0.625, 0.1356], ["Si", 0.875, 0.875, 0.1356], ["Si", 0.0001, 0.0015, 0.0915], ["Si", 0.2525, 0.2479, 0.0891], ["Si", 0.0014, 0.4991, 0.0886], ["Si", 0.2513, 0.7478, 0.0894], ["Si", 0.5014, 0.9988, 0.089], ["Si", 0.7505, 0.2497, 0.0886], ["Si", 0.5016, 0.4974, 0.0913], ["Si", 0.7519, 0.7476, 0.0911], ["Si", 0.1299, 0.3753, 0.0432], ["Si", 0.3744, 0.1179, 0.042], ["Si", 0.1232, 0.8757, 0.0467], ["Si", 0.3778, 0.6184, 0.0454], ["Si", 0.6258, 0.3785, 0.0437], ["Si", 0.8795, 0.1242, 0.0443], ["Si", 0.6302, 0.8726, 0.0456], ["Si", 0.8729, 0.6236, 0.044], ["Si", 0.0239, 0.231, 0.9994], ["Si", 0.2221, 0.0133, 0.9977], ["Si", 0.9833, 0.7686, 0.002], ["Si", 0.2747, 0.4799, 0.9969], ["Si", 0.4846, 0.2649, 0.0009], ["Si", 0.7783, 0.9737, 0.001], ["Si", 0.5194, 0.7291, 0.003], ["Si", 0.7273, 0.5254, 0.997], ["Zr", 0.5887, 0.5877, 0.7605], ["Zr", 0.1972, 0.0375, 0.7426], ["O", 0.9387, 0.8399, 0.8129], ["O", 0.6868, 0.2319, 0.6048], ["O", 0.5285, 0.7632, 0.8744], ["O", 0.4288, 0.2253, 0.5493], ["O", 0.5065, 0.6697, 0.7], ["O", 0.7839, 0.4824, 0.8576], ["O", 0.4433, 0.789, 0.9621], ["O", 0.3379, 0.3776, 0.6751], ["Zr", 0.387, 0.0792, 0.8439], ["Zr", 0.6544, 0.1139, 0.903], ["O", 0.7843, 0.6371, 0.7222], ["Zr", 0.1451, 0.2526, 0.8193], ["O", 0.5091, 0.0047, 0.8005], ["O", 0.2749, 0.6328, 0.68], ["Zr", 0.8814, 0.8678, 0.876], ["O", 0.3749, 0.366, 0.9803], ["O", 0.8723, 0.3769, 0.4693], ["O", 0.7739, 0.2391, 0.8915], ["O", 0.3149, 0.5788, 0.5968], ["Ti", 0.1494, 0.969, 0.8952], ["O", 0.2383, 0.3696, 0.7794], ["O", 0.4372, 0.4698, 0.7528], ["O", 0.5831, 0.4093, 0.6848], ["O", 0.2123, 0.2048, 0.7098], ["O", 0.6046, 0.9367, 0.6779], ["Zr", 0.3444, 0.7585, 0.7289], ["O", 0.6019, 0.5964, 0.6284], ["O", 0.5461, 0.0338, 0.6032], ["O", 0.5167, 0.7746, 0.5691], ["Zr", 0.4284, 0.5319, 0.656], ["O", 0.3206, 0.147, 0.7847], ["O", 0.7485, 0.0365, 0.5602], ["O", 0.3963, 0.8216, 0.6409], ["O", 0.7228, 0.9681, 0.8611], ["O", 0.5007, 0.214, 0.8677], ["Zr", 0.7182, 0.0466, 0.6362], ["O", 0.4909, 0.9988, 0.9], ["O", 0.0119, 0.5255, 0.9004], ["O", 0.303, 0.9029, 0.8627], ["Zr", 0.1189, 0.7346, 0.811], ["O", 0.0875, 0.4517, 0.669], ["O", 0.5372, 0.4905, 0.9105], ["O", 0.94, 0.0002, 0.499], ["O", 0.7037, 0.4406, 0.7731], ["Zr", 0.2509, 0.1395, 0.5596], ["O", 0.4475, 0.475, 0.4994], ["O", 0.8803, 0.8701, 0.9845], ["Zr", 0.3576, 0.4128, 0.5532], ["O", 0.9051, 0.3863, 0.7398], ["O", 0.1268, 0.1258, 0.9873], ["O", 0.6958, 0.2348, 0.4987], ["Zr", 0.7089, 0.3212, 0.7192], ["O", 0.2396, 0.5361, 0.9487], ["O", 0.2495, 0.2878, 0.5041], ["O", 0.487, 0.4122, 0.5997], ["O", 0.2524, 0.6426, 0.7733], ["Zr", 0.3317, 0.5103, 0.8129], ["Zr", 0.5784, 0.7738, 0.6398], ["Ti", 0.1448, 0.6182, 0.6331], ["O", 0.3312, 0.9679, 0.5706], ["O", 0.3823, 0.8821, 0.4659], ["Ti", 0.1271, 0.6262, 0.9127], ["O", 0.9878, 0.3495, 0.8357], ["O", 0.78, 0.4721, 0.9509], ["O", 0.1018, 0.0422, 0.5706], ["Zr", 0.5978, 0.1625, 0.549], ["O", 0.9091, 0.0188, 0.626], ["O", 0.0505, 0.5431, 0.5905], ["Zr", 0.6584, 0.8729, 0.5457], ["O", 0.7057, 0.6905, 0.8069], ["O", 0.5349, 0.2244, 0.9519], ["O", 0.5142, 0.5485, 0.8259], ["O", 0.9818, 0.6219, 0.7815], ["O", 0.0328, 0.5255, 0.4951], ["O", 0.1294, 0.1187, 0.4685], ["Zr", 0.3937, 0.0129, 0.647], ["Zr", 0.8819, 0.4705, 0.7997], ["O", 0.993, 0.0054, 0.9027], ["O", 0.0843, 0.8005, 0.8784], ["Zr", 0.0263, 0.8827, 0.6526], ["Zr", 0.9341, 0.0885, 0.5582], ["Zr", 0.3859, 0.29, 0.7353], ["O", 0.96, 0.2661, 0.5582], ["O", 0.0595, 0.7135, 0.961], ["Zr", 0.9524, 0.4469, 0.5487], ["O", 0.6245, 0.6322, 0.9847], ["O", 0.1553, 0.7792, 0.6096], ["Zr", 0.3207, 0.7864, 0.5724], ["O", 0.1662, 0.9633, 0.6793], ["O", 0.703, 0.9099, 0.7621], ["O", 0.3826, 0.9465, 0.7206], ["O", 0.2136, 0.3276, 0.5859], ["O", 0.5665, 0.2308, 0.7559], ["O", 0.077, 0.1194, 0.7835], ["O", 0.7824, 0.7279, 0.8947], ["Zr", 0.1881, 0.3001, 0.6535], ["O", 0.0119, 0.6846, 0.6671], ["O", 0.9773, 0.2911, 0.9539], ["O", 0.9328, 0.882, 0.7097], ["Zr", 0.5683, 0.0477, 0.7342], ["Zr", 0.9274, 0.5231, 0.6932], ["O", 0.8121, 0.4159, 0.6612], ["Zr", 0.6042, 0.8533, 0.8177], ["Zr", 0.6509, 0.6015, 0.8747], ["O", 0.4817, 0.7545, 0.7767], ["Zr", 0.6752, 0.4237, 0.614], ["O", 0.7816, 0.4816, 0.5654], ["O", 0.275, 0.1416, 0.6264], ["O", 0.245, 0.9543, 0.9474], ["Zr", 0.845, 0.7901, 0.7555], ["O", 0.2172, 0.6208, 0.8559], ["O", 0.1921, 0.8634, 0.7701], ["Ti", 0.4199, 0.8542, 0.9064], ["O", 0.7202, 0.0318, 0.9567], ["O", 0.7232, 0.1395, 0.6973], ["O", 0.2992, 0.3732, 0.8629], ["O", 0.559, 0.0034, 0.5042], ["Zr", 0.8844, 0.38, 0.9062], ["O", 0.2081, 0.1215, 0.8679], ["O", 0.6179, 0.6215, 0.466], ["O", 0.7564, 0.7849, 0.5009], ["Zr", 0.4329, 0.3526, 0.9077], ["O", 0.2567, 0.734, 0.5114], ["O", 0.455, 0.1459, 0.6906], ["O", 0.7264, 0.8475, 0.6092]]}, "structure_after_r2scan": {"lattice_angstrom": [[10.88, 0.0, 0.0], [0.0, 10.88, 0.0], [0.0, 0.0, 30.082]], "sites_fractional": [["Si", 0.0131, 0.0274, 0.4514], ["Si", 0.2216, 0.2345, 0.4539], ["Si", 0.9769, 0.4786, 0.4477], ["Si", 0.2767, 0.7758, 0.4585], ["Si", 0.4909, 0.9805, 0.4534], ["Si", 0.7639, 0.2797, 0.4521], ["Si", 0.5105, 0.5213, 0.4521], ["Si", 0.7202, 0.7247, 0.4515], ["Si", 0.122, 0.3725, 0.4056], ["Si", 0.3781, 0.1309, 0.4122], ["Si", 0.1237, 0.8741, 0.4127], ["Si", 0.3692, 0.6301, 0.4092], ["Si", 0.6209, 0.3807, 0.4073], ["Si", 0.8715, 0.1328, 0.4073], ["Si", 0.625, 0.8735, 0.4062], ["Si", 0.871, 0.6269, 0.4075], ["Si", 0.998, 0.2496, 0.3601], ["Si", 0.2512, 0.0003, 0.3649], ["Si", 0.0017, 0.7518, 0.3637], ["Si", 0.2499, 0.5013, 0.3626], ["Si", 0.4996, 0.2501, 0.363], ["Si", 0.7509, 0.0011, 0.3623], ["Si", 0.497, 0.7491, 0.3615], ["Si", 0.7486, 0.5011, 0.3612], ["Si", 0.125, 0.125, 0.3165], ["Si", 0.375, 0.375, 0.3165], ["Si", 0.125, 0.625, 0.3165], ["Si", 0.375, 0.875, 0.3165], ["Si", 0.625, 0.125, 0.3165], ["Si", 0.875, 0.375, 0.3165], ["Si", 0.625, 0.625, 0.3165], ["Si", 0.875, 0.875, 0.3165], ["Si", 0.0, 0.0, 0.2712], ["Si", 0.25, 0.25, 0.2712], ["Si", 0.0, 0.5, 0.2712], ["Si", 0.25, 0.75, 0.2712], ["Si", 0.5, 0.0, 0.2712], ["Si", 0.75, 0.25, 0.2712], ["Si", 0.5, 0.5, 0.2712], ["Si", 0.75, 0.75, 0.2712], ["Si", 0.125, 0.375, 0.226], ["Si", 0.375, 0.125, 0.226], ["Si", 0.125, 0.875, 0.226], ["Si", 0.375, 0.625, 0.226], ["Si", 0.625, 0.375, 0.226], ["Si", 0.875, 0.125, 0.226], ["Si", 0.625, 0.875, 0.226], ["Si", 0.875, 0.625, 0.226], ["Si", 0.0, 0.25, 0.1808], ["Si", 0.25, 0.0, 0.1808], ["Si", 0.0, 0.75, 0.1808], ["Si", 0.25, 0.5, 0.1808], ["Si", 0.5, 0.25, 0.1808], ["Si", 0.75, 0.0, 0.1808], ["Si", 0.5, 0.75, 0.1808], ["Si", 0.75, 0.5, 0.1808], ["Si", 0.125, 0.125, 0.1356], ["Si", 0.375, 0.375, 0.1356], ["Si", 0.125, 0.625, 0.1356], ["Si", 0.375, 0.875, 0.1356], ["Si", 0.625, 0.125, 0.1356], ["Si", 0.875, 0.375, 0.1356], ["Si", 0.625, 0.625, 0.1356], ["Si", 0.875, 0.875, 0.1356], ["Si", 0.0008, 0.0009, 0.091], ["Si", 0.2529, 0.2474, 0.089], ["Si", 0.0021, 0.4985, 0.0886], ["Si", 0.2518, 0.7472, 0.0893], ["Si", 0.5022, 0.998, 0.089], ["Si", 0.7514, 0.2488, 0.0885], ["Si", 0.5017, 0.4969, 0.091], ["Si", 0.7526, 0.747, 0.0908], ["Si", 0.1302, 0.3746, 0.0427], ["Si", 0.375, 0.1168, 0.0415], ["Si", 0.1239, 0.874, 0.0459], ["Si", 0.378, 0.6183, 0.0447], ["Si", 0.6265, 0.3774, 0.0433], ["Si", 0.8798, 0.1239, 0.0434], ["Si", 0.6307, 0.8725, 0.0451], ["Si", 0.8744, 0.6227, 0.0434], ["Si", 0.0262, 0.2292, 0.9989], ["Si", 0.2222, 0.0124, 0.9975], ["Si", 0.9833, 0.7684, 0.0011], ["Si", 0.2753, 0.4789, 0.9966], ["Si", 0.4848, 0.2645, 0.0007], ["Si", 0.7791, 0.9727, 0.0005], ["Si", 0.5218, 0.7276, 0.003], ["Si", 0.7276, 0.5247, 0.9972], ["Zr", 0.5883, 0.5862, 0.7587], ["Zr", 0.197, 0.0356, 0.7419], ["O", 0.9353, 0.8317, 0.8116], ["O", 0.6888, 0.232, 0.6037], ["O", 0.5277, 0.7614, 0.8732], ["O", 0.4268, 0.2234, 0.5489], ["O", 0.505, 0.668, 0.6982], ["O", 0.7839, 0.4811, 0.8567], ["O", 0.4458, 0.7881, 0.9617], ["O", 0.3376, 0.3762, 0.6738], ["Zr", 0.3878, 0.0787, 0.8439], ["Zr", 0.6569, 0.1121, 0.9023], ["O", 0.7777, 0.637, 0.7203], ["Zr", 0.1472, 0.2504, 0.819], ["O", 0.5072, 0.0038, 0.7995], ["O", 0.275, 0.63, 0.6788], ["Zr", 0.8821, 0.8638, 0.8753], ["O", 0.3759, 0.3655, 0.9794], ["O", 0.8733, 0.3779, 0.4683], ["O", 0.7761, 0.2377, 0.8905], ["O", 0.3165, 0.5785, 0.5959], ["Ti", 0.1508, 0.9657, 0.8947], ["O", 0.2367, 0.3696, 0.7783], ["O", 0.4367, 0.4684, 0.7518], ["O", 0.5837, 0.4099, 0.6842], ["O", 0.2131, 0.2035, 0.7093], ["O", 0.5988, 0.9388, 0.6759], ["Zr", 0.344, 0.7574, 0.7277], ["O", 0.6031, 0.5966, 0.6264], ["O", 0.5459, 0.0356, 0.6015], ["O", 0.5139, 0.7768, 0.5681], ["Zr", 0.4294, 0.5293, 0.6544], ["O", 0.3196, 0.1477, 0.7851], ["O", 0.7456, 0.0365, 0.5586], ["O", 0.3941, 0.8228, 0.6402], ["O", 0.7248, 0.9651, 0.8596], ["O", 0.5036, 0.2114, 0.8672], ["Zr", 0.717, 0.0472, 0.635], ["O", 0.4941, 0.996, 0.8986], ["O", 0.0102, 0.5265, 0.8988], ["O", 0.3054, 0.9023, 0.8623], ["Zr", 0.1162, 0.73, 0.8087], ["O", 0.0862, 0.4508, 0.6693], ["O", 0.5393, 0.4874, 0.9096], ["O", 0.9367, 0.0001, 0.4964], ["O", 0.7014, 0.4394, 0.7727], ["Zr", 0.2469, 0.14, 0.559], ["O", 0.447, 0.472, 0.4977], ["O", 0.8803, 0.8693, 0.9832], ["Zr", 0.3589, 0.411, 0.5519], ["O", 0.9013, 0.3792, 0.7396], ["O", 0.1285, 0.1247, 0.9851], ["O", 0.6967, 0.2369, 0.4979], ["Zr", 0.7093, 0.3201, 0.7186], ["O", 0.2378, 0.535, 0.9481], ["O", 0.2468, 0.2878, 0.5037], ["O", 0.4905, 0.4113, 0.598], ["O", 0.2515, 0.6405, 0.7715], ["Zr", 0.3313, 0.5085, 0.8118], ["Zr", 0.5766, 0.7734, 0.6383], ["Ti", 0.1446, 0.6161, 0.6328], ["O", 0.3303, 0.9688, 0.5705], ["O", 0.3818, 0.8832, 0.4651], ["Ti", 0.1265, 0.6253, 0.9117], ["O", 0.9897, 0.3464, 0.8354], ["O", 0.7809, 0.4703, 0.951], ["O", 0.1005, 0.0367, 0.5669], ["Zr", 0.5976, 0.1641, 0.5476], ["O", 0.9062, 0.017, 0.6236], ["O", 0.0565, 0.5375, 0.5897], ["Zr", 0.6565, 0.8728, 0.5441], ["O", 0.7028, 0.6914, 0.8052], ["O", 0.5356, 0.2229, 0.9514], ["O", 0.5134, 0.5488, 0.8245], ["O", 0.9793, 0.6137, 0.7769], ["O", 0.0334, 0.5269, 0.4943], ["O", 0.1276, 0.1195, 0.467], ["Zr", 0.395, 0.0136, 0.6448], ["Zr", 0.8817, 0.4636, 0.7995], ["O", 0.9937, 0.0013, 0.9018], ["O", 0.0857, 0.799, 0.876], ["Zr", 0.0209, 0.88, 0.651], ["Zr", 0.9327, 0.0855, 0.5557], ["Zr", 0.385, 0.2894, 0.7344], ["O", 0.9663, 0.2619, 0.5562], ["O", 0.057, 0.7163, 0.9586], ["Zr", 0.958, 0.443, 0.5475], ["O", 0.6262, 0.6316, 0.9836], ["O", 0.1535, 0.7772, 0.6092], ["Zr", 0.318, 0.7869, 0.5714], ["O", 0.1552, 0.9617, 0.6802], ["O", 0.6988, 0.9097, 0.7606], ["O", 0.3783, 0.9468, 0.7196], ["O", 0.2163, 0.3264, 0.5861], ["O", 0.5641, 0.2298, 0.7548], ["O", 0.0779, 0.1192, 0.7827], ["O", 0.7805, 0.7254, 0.8932], ["Zr", 0.1866, 0.2987, 0.6534], ["O", 0.0094, 0.6816, 0.6659], ["O", 0.9807, 0.29, 0.9529], ["O", 0.9217, 0.8775, 0.7066], ["Zr", 0.5657, 0.0474, 0.733], ["Zr", 0.9291, 0.5234, 0.6952], ["O", 0.8132, 0.4189, 0.6617], ["Zr", 0.6025, 0.8533, 0.817], ["Zr", 0.6495, 0.599, 0.8734], ["O", 0.4811, 0.7539, 0.7747], ["Zr", 0.6789, 0.4247, 0.6136], ["O", 0.7877, 0.4773, 0.5652], ["O", 0.2677, 0.1374, 0.6262], ["O", 0.2469, 0.9526, 0.9469], ["Zr", 0.8384, 0.7885, 0.7541], ["O", 0.2141, 0.617, 0.854], ["O", 0.188, 0.8607, 0.769], ["Ti", 0.4213, 0.8523, 0.9062], ["O", 0.7214, 0.0294, 0.9555], ["O", 0.7206, 0.1391, 0.6963], ["O", 0.3023, 0.3701, 0.8616], ["O", 0.5578, 0.0055, 0.5028], ["Zr", 0.8848, 0.3789, 0.9066], ["O", 0.2085, 0.1184, 0.8677], ["O", 0.617, 0.6216, 0.4655], ["O", 0.7552, 0.7855, 0.4997], ["Zr", 0.4345, 0.3495, 0.9073], ["O", 0.256, 0.7359, 0.5103], ["O", 0.4528, 0.1464, 0.6892], ["O", 0.7239, 0.848, 0.6079]]}, "definitions": "The barrier for holes is the channel's valence edge less the insulator's, and that for electrons is the insulator's conduction edge less the channel's. By our own rule, the glass's valence edge passes over one filled level for every 20 anions, which in oxides usually puts it 0.2 to 0.7 eV under the highest, and with nitrogen can put it further. Its conduction edge passes over up to as many empty levels that are spread over fewer than ten atoms.", "run_times": ["r²SCAN and HSE06 on the channel's crystal in our DFT code (8 atoms): 26 s on 16 vCPUs (Intel Xeon).", "melt, quench and vibrations of the glass with PET-MAD, 6 runs (99 atoms): 1,673 to 2,534 s each on 4 vCPUs (AMD EPYC, Intel Xeon).", "r²SCAN relaxation of the glass in our DFT code, 6 runs (99 atoms): 88 to 442 s each on 16 vCPUs (AMD EPYC, Intel Xeon).", "levels of the glass in our DFT code, once with HSE06 and twice with dielectric-dependent PBE0, 6 runs (99 atoms): 208 to 513 s each on 16 vCPUs (AMD EPYC, Intel Xeon).", "melt and quench of the insulator on the channel with PET-MAD, 10 runs (215 atoms): 408 to 1,411 s each on 16 vCPUs (AMD EPYC, Intel Xeon).", "r²SCAN relaxation of the stack in our DFT code, 10 runs (215 atoms): 114 to 451 s each on 16 vCPUs (AMD EPYC, Intel Xeon)."]}